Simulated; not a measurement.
{"formula": "Cs3AsTe3", "space_group": "C2/m", "property": "orbital make-up of the electronic states", "method": {"name": "r²SCAN+rVV10, with Löwdin's projections of the states", "program": "our DFT code", "known_error": "In our tests on 61 crystals, our DFT code and VASP agreed within 0.05 eV on a centre and 1 point on a share nine times in ten, but another choice of orbitals often changes a share by 10 to 60% of itself, and typically moves a centre by 0.1 eV, or by 0.3 for an early metal's d and 0.7 for a metal's p."}, "notes": ["Our DFT code projects the states on free atoms' orbitals, made orthogonal by Löwdin's method, and our own script averages over energy, so counts and shares are approximate.", "A shell's centre is the mean energy of the middle 80% of its filled states, over all its element's atoms, and its marks are the means around their 10% and 90% points. Its count includes its share of the bonds, so a formally empty shell has one too.", "Energies are from the valence-band top, and states are counted down to −17 eV. A shell may have gaps between its marks, so its centre is a mean and needn't be a level. Weight in a distant band can pull a mark far out, and the centre too.", "The shares of the highest filled and the lowest empty state are means over any states that are degenerate with them. Those within 0.3 eV can differ, since a flatter band nearby can outweigh that state.", "The rest of the states lies in shells that aren't named, such as most elements' outer s, or in no orbital, as between the atoms. Most metals' empty p shells aren't projected on, so their neighbours' counts and shares take in part of that weight.", "The empty d shell of Cs isn't projected on, so the other atoms' shares take in part of that weight.", "These states are calculated without spin–orbit coupling, which would split Cs 5p and Te 5p.", "The remaining notes are on the crystal's structure and ground state.", "The gap in r²SCAN+rVV10 is typically 20 to 30% too narrow, by our tests."], "caution": "The crystal's structure or ground state is in some doubt; see the notes after the results.", "structure": {"cell": {"a": 10.052, "b": 14.561, "c": 9.552, "beta": 95.25}, "sites": [["Cs", "4g", 0, 0.1769, 0], ["Cs", "4h", 0, 0.2247, 0.5], ["Cs", "4i", 0.3663, 0, 0.1416], ["As", "4i", 0.2044, 0, 0.6565], ["Te", "4i", 0.0453, 0, 0.2878], ["Te", "8j", 0.19, 0.3545, 0.2104]], "relaxed_in": "r²SCAN+rVV10", "starting_structure": "a calculated one from the Alexandria database"}, "values": {"filled_shells": {"Cs 5p": {"electrons_per_atom": 6.0, "centre_eV": -8.72, "lower_mark_eV": -9.1, "upper_mark_eV": -8.4}, "As 4s": {"electrons_per_atom": 1.8, "centre_eV": -10.62, "lower_mark_eV": -12.5, "upper_mark_eV": -4.2}, "As 4p": {"electrons_per_atom": 3.1, "centre_eV": -3.37, "lower_mark_eV": -8.5, "upper_mark_eV": -1.7}, "Te 5s": {"electrons_per_atom": 1.8, "centre_eV": -9.91, "lower_mark_eV": -11.7, "upper_mark_eV": -7.4}, "Te 5p": {"electrons_per_atom": 4.8, "centre_eV": -1.3, "lower_mark_eV": -3.8, "upper_mark_eV": -0.4}}, "shares_within_0.3_eV_of_the_valence_band_top_percent": {"Te 5p": 80, "As 4s": 8, "As 4p": 7, "the rest": 5}, "shares_within_0.3_eV_of_the_conduction_band_bottom_percent": {"Te 5p": 42, "As 4p": 30, "As 4s": 7, "Te 5s": 3, "the rest": 18}, "shares_of_the_highest_filled_state_percent": {"Te 5p": 79, "As 4s": 10, "As 4p": 8, "the rest": 4}, "shares_of_the_lowest_empty_state_percent": {"Te 5p": 40, "As 4p": 30, "As 4s": 7, "Te 5s": 3, "the rest": 20}}, "ground_state": {"method": "r²SCAN+rVV10", "program": "our DFT code", "energy_above_hull_meV_per_atom": 60, "magnetic_order": "none"}, "notes_on_the_results": {"notes": ["The highest energy at which Cs 5p holds most of the states is −8.39 eV, and the next band begins 0.10 eV above that.", "The remaining notes are on the crystal's structure and ground state.", "Another structure of this formula, one built by analogy with a form of Cs₃SnTe₃, in space group C2/c, lies 52 meV per atom below the crystal."]}, "run_times": {"this_property": ["Our DFT code, r²SCAN+rVV10 single point with density of states (14 atoms, 3×3×3 k-mesh, 294-point k-mesh for the density of states): 60 s on 16 vCPUs (Intel Xeon)."]}}